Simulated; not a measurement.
{"series": "Capture at the levels of Zn_Si–Cr_i in silicon", "what_changes": "the charge", "about": "These values are gathered from the members' own records, and the series may have further members that aren't given here. A pair of members is compared in the methods that have both. The methods disagree on it if two put it in opposite orders, each by more than any stated margin, and it's otherwise too close to tell if one is within that margin. Signs are counted likewise. A percentage is null where the mean size is within the margin. Agreement between methods doesn't show that they're right.", "quantities": [{"quantity": "the level above the valence band, in eV", "methods_and_checks": ["DFT, in supercells of 120 to 224 sites, with the screened hybrid HSE06, r²SCAN with 1/ε∞ of exact exchange (DD-r²SCAN), the middle-range hybrid HISS and plain r²SCAN. Each has its own band edges and its own curves, along the line between the two charges' minima. A small v is a vacancy. HSE06's levels passed their lab check, missing 55 measured ones, mostly in Si, Ge and GaN, by 0.13 eV on average (10% of the gap), while HISS's and r²SCAN's failed it. HSE06's differences within a host missed by 0.14 eV, nearly their own mean size, its only three in oxides were about 0.4 eV too shallow, and no gate oxide or silicon nitride was checked."], "members": [{"member": "(+1/0)", "HSE06": 0.41, "DD-r²SCAN": 0.42, "HISS": 0.49}, {"member": "(0/-1)", "note": "Its own record has further notes.", "HSE06": 0.88, "DD-r²SCAN": 0.84, "HISS": 1.05, "r²SCAN": 0.66}]}, {"quantity": "the mean of the two charges' relaxation energies, in eV", "methods_and_checks": ["DFT, in supercells of 120 to 224 sites, with the screened hybrid HSE06, r²SCAN with 1/ε∞ of exact exchange (DD-r²SCAN), the middle-range hybrid HISS and plain r²SCAN. Each has its own band edges and its own curves, along the line between the two charges' minima. A small v is a vacancy. These missed their lab check: 20 in HSE06, mostly in GaN, were too large by 0.17 eV on average (53% of their mean), as an offset and not a factor, though changes within a host were good to 28%."], "members": [{"member": "(+1/0)", "HSE06": 0.1, "DD-r²SCAN": 0.09, "HISS": 0.12, "r²SCAN": 0.07}, {"member": "(0/-1)", "note": "Its own record has further notes.", "HSE06": 0.09, "DD-r²SCAN": 0.08, "HISS": 0.1, "r²SCAN": 0.07}], "agreement": {"margin": 0.03, "all methods": {"on_each_member's_sign": {"agree": 2, "disagree": 0}, "on_each_pair's_order": {"agree": 0, "disagree": 0}}, "DD-r²SCAN against HSE06": {"on_each_member's_sign": {"agree": 2, "disagree": 0}, "on_each_pair's_order": {"agree": 0, "disagree": 0}, "mean_difference": -0.01, "mean_absolute_difference_as_percent_of_the_mean_size": 10.5, "mean_absolute_difference_in_changes_between_members_as_percent_of_their_mean_size": null}, "HISS against HSE06": {"on_each_member's_sign": {"agree": 2, "disagree": 0}, "on_each_pair's_order": {"agree": 0, "disagree": 0}, "mean_difference": 0.015, "mean_absolute_difference_as_percent_of_the_mean_size": 15.8, "mean_absolute_difference_in_changes_between_members_as_percent_of_their_mean_size": null}, "r²SCAN against HSE06": {"on_each_member's_sign": {"agree": 2, "disagree": 0}, "on_each_pair's_order": {"agree": 0, "disagree": 0}, "mean_difference": -0.025, "mean_absolute_difference_as_percent_of_the_mean_size": 26.3, "mean_absolute_difference_in_changes_between_members_as_percent_of_their_mean_size": null}}}, {"quantity": "the classical barrier to capturing an electron, in eV, where the level is in the gap and the curves give one under 2.5", "methods_and_checks": ["DFT, in supercells of 120 to 224 sites, with the screened hybrid HSE06, r²SCAN with 1/ε∞ of exact exchange (DD-r²SCAN), the middle-range hybrid HISS and plain r²SCAN. Each has its own band edges and its own curves, along the line between the two charges' minima. A small v is a vacancy. These missed their lab check: half of 16 in HSE06 were 0.12 to 2.3 eV where the measured activation energy is under 0.09, so a high one doesn't show that the real capture is slow."], "members": [{"member": "(+1/0)", "note": "HSE06's is 1.0 to 1.6, by where the extension begins. DD-r²SCAN's, HISS's and r²SCAN's rest on an extended curve."}, {"member": "(0/-1)", "note": "Its own record has further notes. DD-r²SCAN's rests on an extended curve.", "HSE06": 0.09, "r²SCAN": 0.01}]}, {"quantity": "the classical barrier to capturing a hole, in eV, where the level is in the gap and the curves give one under 2.5", "methods_and_checks": ["DFT, in supercells of 120 to 224 sites, with the screened hybrid HSE06, r²SCAN with 1/ε∞ of exact exchange (DD-r²SCAN), the middle-range hybrid HISS and plain r²SCAN. Each has its own band edges and its own curves, along the line between the two charges' minima. A small v is a vacancy. These missed their lab check: half of 16 in HSE06 were 0.12 to 2.3 eV where the measured activation energy is under 0.09, so a high one doesn't show that the real capture is slow."], "members": [{"member": "(+1/0)", "note": "r²SCAN's rests on an extended curve."}, {"member": "(0/-1)", "note": "Its own record has further notes. HSE06's is 1.8 to over 2.5, by where the extension begins. r²SCAN's rests on an extended curve. In HSE06 the range of the hole's barrier includes an extension from a point at which two orbitals seem to mix, which tends to be too high."}]}]}